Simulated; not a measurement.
{"formula": "ZnCr2GeO6", "space_group": "R3", "property": "effective masses", "method": {"name": "r²SCAN+U without spin–orbit coupling or phonons, as the bare bands' conductivity masses, averaged over each edge's carriers at 300 K", "program": "The DFT code and BoltzTraP2 26.3.1"}, "notes": ["A carrier's mass is the harmonic mean over directions.", "The distance to the next band is the least at one k-point, among the states within 0.1 eV of the edge.", "A density-of-states mass is that of one band with both spins which would hold as many carriers.", "The moments are held in their order, which a real crystal may have lost at 300 K. Another order, even of nearly the same energy, can halve or double a heavy mass.", "These masses can depend strongly on the U, and with the same U two codes differed by a quarter in one of our tests. Real carriers in such a crystal may hop as small polarons, which are left out.", "Coordinates of k are in the reciprocal axes of the conventional cell.", "The remaining notes are on the crystal's structure and ground state.", "In our tests on oxides, the gap in r²SCAN with a U missed measured ones by 0.5 eV on average, and was about as often too wide as too narrow.", "r²SCAN+U can choose the wrong magnetic order, or give one to a crystal that really has none."], "caution": "Some of these results are doubtful; see the notes after them.", "structure": {"cell": {"a": 5.007, "c": 13.548}, "sites": [["Zn", "3a", 0, 0, 0], ["Cr", "3a", 0, 0, 0.2141], ["Cr", "3a", 0, 0, 0.7197], ["Ge", "3a", 0, 0, 0.519], ["O", "9b", 0.0085, 0.3534, 0.791], ["O", "9b", 0.0512, 0.6827, 0.2836]], "relaxed_in": "r²SCAN+U (U = 1 eV on Cr)", "starting_structure": "a calculated one from the Alexandria database"}, "values": {"electron_mass_mₑ": 2.0, "electron_masses_by_direction_mₑ": {"in the ab plane": 1.7, "along c": 2.8}, "electron_density_of_states_mass_mₑ": 2.8, "effective_density_of_conduction_states_at_300_K_per_cm3": 1.2e+20, "conduction_bottom_at": "zone-boundary point k = (0, 0.5, 1)", "distance_to_the_next_conduction_band_of_its_spin_eV": 0.36, "distance_to_the_conduction_bottom_of_the_other_spin_eV": 0.57, "hole_mass_mₑ": 7.2, "hole_masses_by_direction_mₑ": {"in the ab plane": 8.6, "along c": 5.5}, "hole_density_of_states_mass_mₑ": 12, "effective_density_of_valence_states_at_300_K_per_cm3": 1.1e+21, "valence_top_at": "near k = (0.49, −0.32, 1.27)", "distance_to_the_next_valence_band_of_its_spin_eV": 0.02, "distance_to_the_valence_top_of_the_other_spin_eV": 1.05}, "ground_state": {"method": "r²SCAN+U", "program": "dft", "energy_above_hull_meV_per_atom": 66, "magnetic_order": "ferromagnetic"}, "notes_on_the_results": {"notes": ["HSE06 puts the valence top at zone-boundary point k = (0, 0.5, 1), so the holes' masses may differ from these."], "on_the_method": {"known_error": "We have no test on magnets or on bands as narrow as its holes', whose masses depend strongly on the functional and the U, and whose real carriers often hop as small polarons."}}, "run_times": {"this_property": ["r²SCAN+U single point with band energies, 6 runs (10 atoms, 8×8×8 k-mesh, spin-polarised): from 12 s (bands at 90 k-points) to 30 s (bands at 320 k-points) on 16 vCPUs (AMD EPYC), summing to 2.3 min.", "BoltzTraP2, band interpolation and Boltzmann transport (10 atoms, 5 bands, 614 irreducible k-points): 11 s on 4 vCPUs (AMD EPYC).", "Together these used 38 vCPU-minutes."]}}